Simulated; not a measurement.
{"formula": "CaNi4Cu", "space_group": "F-43m", "property": "Bader charges", "method": {"name": "r²SCAN, with Bader's analysis of the density", "program": "our DFT code", "known_error": "In our tests on over 100 crystals, our DFT code's and VASP's mean charges of an element differed by 0.01 e in the median, and by about 0.3 e at most, in perchlorates, where our DFT code's match a calculation with all the electrons."}, "notes": ["A Bader charge is not an oxidation state: in a salt it's usually smaller, and in an alloy it also counts how the atoms share the space.", "Our own script averages the atoms' charges, and gives any maximum of the density on a bond between two like atoms of a non-metal or metalloid to those atoms.", "Electrons between the atoms, as in an electride, count as an atom's unless the density has a maximum there.", "The remaining notes are on the crystal's structure and ground state.", "r²SCAN can give a metal moments that are too large, or that the real one lacks, and can choose the wrong order."], "values": {"mean_charges_e": {"Ca": 1.28, "Ni": -0.31, "Cu": -0.04}, "mean_basin_volumes_Å3": {"Ca": 11.2, "Ni": 13.4, "Cu": 14.4}}, "structure": {"cell": {"a": 6.817}, "sites": [["Ca", "4a", 0, 0, 0], ["Ni", "16e", 0.6242, 0.6242, 0.6242], ["Cu", "4c", 0.25, 0.25, 0.25]], "relaxed_in": "r²SCAN", "starting_structure": "a calculated one from the Alexandria database"}, "ground_state": {"method": "r²SCAN", "program": "our DFT code", "energy_above_hull_meV_per_atom": 120, "magnetic_order": "ferromagnetic"}, "notes_on_the_results": {"notes": ["The remaining notes are on the crystal's structure and ground state.", "The crystal lies 120 meV per atom above another structure of this formula, one built by analogy with a form of LaNi₄Cu, in space group P-6m2."]}, "run_times": {"this_property": ["Our DFT code, r²SCAN single point with Bader charges (6 atoms, 10×10×10 k-mesh, spin-polarised): 61 s on 4 vCPUs (Intel Xeon)."]}}